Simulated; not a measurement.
{"formula": "Cu3Au8Zn2", "space_group": "Cmmm", "property": "plasma frequency and Fermi velocity", "method": {"name": "r²SCAN", "program": "The DFT code and BoltzTraP2 26.3.1", "known_error": "In our tests on 28 metals, its plasma frequencies missed the measured ones by 13% in the median and were mostly too high, most of all in the magnets Fe and FeSn, at 1.7 and 2.6 times the measured."}, "notes": ["BoltzTraP2 interpolated the bands from 7744 irreducible k-points. The sums over the Fermi surface are at 300 K, without spin–orbit coupling. The plasma frequency is Drude's, unscreened. All electrons are taken to have one mean free path λ, which isn't calculated. Correlations that make electrons heavier are left out."], "values": {"plasma_frequency_eV": 6.42, "rms_fermi_velocity_1e5_m_per_s": 10.7, "resistivity_times_mean_free_path_1e-16_ohm_m2": 13.6, "lowest_plasma_frequency_eV": 6.25, "highest_plasma_frequency_eV": 6.65, "resistivity_times_mean_free_path_along_best_axis_1e-16_ohm_m2": 13.0, "resistivity_times_mean_free_path_along_worst_axis_1e-16_ohm_m2": 14.2}, "structure": {"cell": {"a": 7.796, "b": 14.351, "c": 3.992}, "sites": [["Cu", "2a", 0, 0, 0], ["Cu", "4h", 0.2506, 0, 0.5], ["Au", "4j", 0, 0.1278, 0.5], ["Au", "4j", 0, 0.3733, 0.5], ["Au", "8p", 0.2454, 0.3761, 0], ["Zn", "4i", 0, 0.2499, 0]], "relaxed_in": "r²SCAN", "starting_structure": "a calculated one from the Alexandria database"}, "ground_state": {"method": "r²SCAN", "program": "dft", "energy_above_hull_meV_per_atom": 63, "magnetic_order": "none"}, "notes_on_the_results": {"notes": ["The plasma frequency is 6.65 eV along c, 6.34 along a and 6.25 along b, with a root mean square of 6.42. On their own k-mesh, these sums have 0.24 states per eV and atom at the Fermi level.", "The resistivity times λ is 13.0 × 10⁻¹⁶ Ω m² along c, 13.6 along b and 14.2 along a, with a harmonic mean of 13.6."]}, "run_times": {"this_property": ["r²SCAN single point with band energies, 25 runs (13 atoms, 210 k-points): from 24 s (bands at 70 k-points) to 93 s (bands at 719 k-points) on 16 vCPUs (Intel Xeon), summing to 22 min.", "BoltzTraP2, band interpolation and Boltzmann transport, 5 runs (13 atoms): from 11 s (7 bands, 70 irreducible k-points) to 54 s (8 bands, 2,876 irreducible k-points) on 4 vCPUs (AMD EPYC), summing to 1.8 min.", "BoltzTraP2, band interpolation and Boltzmann transport (13 atoms, 8 bands, 7,744 irreducible k-points): 3.0 min on 32 vCPUs (AMD EPYC).", "Together these used 7.7 vCPU-hours."]}}